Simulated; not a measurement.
{"formula": "KSb2(PO4)(SO4)2", "space_group": "P-1", "property": "electric field gradients and quadrupole couplings", "method": {"name": "r²SCAN", "program": "dft", "known_error": "In our tests on 74 crystals, 83 quadrupole couplings of various elements lay typically 10% from the measured ones, and within 25% four times in five, though small ones can be far off."}, "notes": ["The gradients are for atoms at rest. Vzz is the tensor's principal value of largest size. A coupling is the size of eQVzz/h, for the isotope's tabulated quadrupole moment Q (Stone, IAEA, INDC(NDS)-0833, 2021). A site's number counts its element's sites in the structure's order.", "Spin–orbit coupling is left out, which can move the gradients at and beside Sb. In our tests it moved some heavy elements' by next to nothing, and Bi's in Bi₂Se₃ by over half.", "The remaining notes are on the crystal's structure and ground state.", "The gap in r²SCAN is typically 20 to 30% too narrow, by our tests."], "caution": "Some of these results are doubtful; see the notes after them.", "structure": {"cell": {"a": 5.175, "b": 7.951, "c": 12.629, "alpha": 82.52, "beta": 87.62, "gamma": 86.72}, "sites": [["K", "2i", 0.2266, 0.3402, 0.1492], ["Sb", "2i", 0.2799, 0.2332, 0.4622], ["Sb", "2i", 0.3121, 0.1968, 0.8324], ["P", "2i", 0.2336, 0.5347, 0.6429], ["S", "2i", 0.2027, 0.8882, 0.3399], ["S", "2i", 0.2395, 0.7791, 0.0188], ["O", "2i", -0.0018, 0.6904, 0.0577], ["O", "2i", 0.0137, 0.3478, 0.36], ["O", "2i", 0.0715, 0.1074, 0.6877], ["O", "2i", 0.2102, 0.4263, 0.7529], ["O", "2i", 0.2224, 0.8321, 0.4557], ["O", "2i", 0.243, 0.9445, 0.0569], ["O", "2i", 0.2493, 0.4357, 0.5476], ["O", "2i", 0.2708, 0.7799, 0.9042], ["O", "2i", 0.3135, 0.0559, 0.3112], ["O", "2i", 0.3543, 0.7611, 0.2803], ["O", "2i", 0.4643, 0.667, 0.072], ["O", "2i", 0.475, 0.6385, 0.6444]], "relaxed_in": "r²SCAN", "starting_structure": "a calculated one from the Materials Project"}, "values": {"sites": {"K": {"Vzz_1e21_V_per_m2": 1.0, "asymmetry": 0.19, "isotope": "39K", "quadrupole_coupling_size_MHz": 1.46, "highest_NQR_line_MHz": 0.733}, "Sb1": {"Vzz_1e21_V_per_m2": -30.6, "asymmetry": 0.14, "Vzz_axis": "at 47° to its shortest bond (to O)", "isotope": "121Sb", "quadrupole_coupling_size_MHz": 401, "highest_NQR_line_MHz": 120}, "Sb2": {"Vzz_1e21_V_per_m2": -25.8, "asymmetry": 0.14, "Vzz_axis": "at 29° to its shortest bond (to O)", "isotope": "121Sb", "quadrupole_coupling_size_MHz": 338, "highest_NQR_line_MHz": 101}, "P": {"Vzz_1e21_V_per_m2": -0.26, "asymmetry": 0.35}, "S1": {"Vzz_1e21_V_per_m2": 1.78, "asymmetry": 0.08, "isotope": "33S", "quadrupole_coupling_size_MHz": 2.99, "highest_NQR_line_MHz": 1.5}, "S2": {"Vzz_1e21_V_per_m2": -3.94, "asymmetry": 0.85, "isotope": "33S", "quadrupole_coupling_size_MHz": 6.62, "highest_NQR_line_MHz": 3.68}, "O1": {"Vzz_1e21_V_per_m2": 13.5, "asymmetry": 0.31, "isotope": "17O", "quadrupole_coupling_size_MHz": 8.33, "highest_NQR_line_MHz": 2.45}, "O2": {"Vzz_1e21_V_per_m2": 12.0, "asymmetry": 0.35, "isotope": "17O", "quadrupole_coupling_size_MHz": 7.45, "highest_NQR_line_MHz": 2.18}, "O3": {"Vzz_1e21_V_per_m2": 13.6, "asymmetry": 0.19, "isotope": "17O", "quadrupole_coupling_size_MHz": 8.42, "highest_NQR_line_MHz": 2.51}, "O4": {"Vzz_1e21_V_per_m2": 12.5, "asymmetry": 0.28, "isotope": "17O", "quadrupole_coupling_size_MHz": 7.72, "highest_NQR_line_MHz": 2.28}, "O5": {"Vzz_1e21_V_per_m2": 12.7, "asymmetry": 0.19, "isotope": "17O", "quadrupole_coupling_size_MHz": 7.89, "highest_NQR_line_MHz": 2.35}, "O6": {"Vzz_1e21_V_per_m2": 12.8, "asymmetry": 0.07, "isotope": "17O", "quadrupole_coupling_size_MHz": 7.94, "highest_NQR_line_MHz": 2.38}, "O7": {"Vzz_1e21_V_per_m2": 12.5, "asymmetry": 0.1, "isotope": "17O", "quadrupole_coupling_size_MHz": 7.76, "highest_NQR_line_MHz": 2.32}, "O8": {"Vzz_1e21_V_per_m2": 12.6, "asymmetry": 0.04, "isotope": "17O", "quadrupole_coupling_size_MHz": 7.77, "highest_NQR_line_MHz": 2.33}, "O9": {"Vzz_1e21_V_per_m2": 13.0, "asymmetry": 0.25, "isotope": "17O", "quadrupole_coupling_size_MHz": 8.02, "highest_NQR_line_MHz": 2.38}, "O10": {"Vzz_1e21_V_per_m2": 14.0, "asymmetry": 0.31, "isotope": "17O", "quadrupole_coupling_size_MHz": 8.68, "highest_NQR_line_MHz": 2.56}, "O11": {"Vzz_1e21_V_per_m2": 13.6, "asymmetry": 0.51, "isotope": "17O", "quadrupole_coupling_size_MHz": 8.4, "highest_NQR_line_MHz": 2.41}, "O12": {"Vzz_1e21_V_per_m2": 11.7, "asymmetry": 0.38, "isotope": "17O", "quadrupole_coupling_size_MHz": 7.24, "highest_NQR_line_MHz": 2.11}}}, "ground_state": {"method": "r²SCAN", "program": "dft", "energy_above_hull_meV_per_atom": 0, "magnetic_order": "none"}, "notes_on_the_results": {"notes": ["By Löwdin's projections, Sb1's p orbital along the axis of Vzz holds 0.70 electrons, and the two across it 0.46 each on average; Sb2's p orbital along the axis of Vzz holds 0.65 electrons, and the two across it 0.47 each on average. These counts move charge from anions to cations, so they compare only between sites with like neighbours, and to about 0.03 electron. In our tests such counts followed large changes of a gradient, but not always those of about 10%.", "Where the asymmetry is near 1, Vzz's sign and axis say little."]}, "run_times": {"this_property": ["r²SCAN single point with electric field gradients (36 atoms, 84 k-points): 24 s on 16 vCPUs (AMD EPYC).", "r²SCAN single point (36 atoms, 84 k-points): 38 s on 16 vCPUs (AMD EPYC).", "Together these used 17 vCPU-minutes."]}}